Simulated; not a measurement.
{"formula": "Ba2InGe2", "space_group": "P4/mbm", "property": "relaxed structure and formation energy", "method": {"name": "r²SCAN", "program": "dft", "known_error": "On alloys and other crystals with few anions or none in our tests, it missed measured formation enthalpies by 0.05 eV per atom and volumes by 1.5% on average. Its competing phases and elements may have used any of our builds. Put on one zero, their energies agreed within 0.13 meV per atom in nine of ten, but about one magnetic run in fifty ended in another state."}, "notes": ["A learned potential took the relaxation's first steps, and DFT finished it. No distortion of lower symmetry was looked for, except any that an order of spins or orbitals brings, so the crystal may be unstable against one.", "The hull is built from a list of measured and predicted phases of these elements, in the same method. Most of those were relaxed by a learned potential and then loosely by DFT, which in a few left the potential's cell as it was.", "The states at the Fermi level are averaged over about 0.1 eV.", "The formation energy is relative to bcc Ba, tetragonal In and diamond Ge.", "Our list of phases has no other structure of this formula, so none was compared."], "structure": {"cell": {"a": 7.74, "c": 5.175}, "sites": [["Ba", "4g", 0.1773, 0.6773, 0], ["In", "2b", 0, 0, 0.5], ["Ge", "4h", 0.3841, 0.8841, 0.5]], "relaxed_in": "r²SCAN", "before_relaxation": {"source": "a calculated one from the Alexandria database", "space_group": "P4/mbm", "cell": {"a": 7.825, "c": 5.182}, "sites": [["Ba", "4g", 0.1776, 0.6776, 0], ["In", "2b", 0, 0, 0.5], ["Ge", "4h", 0.3829, 0.8829, 0.5]]}}, "values": {"formation_energy_eV_per_atom": -0.552, "energy_above_hull_meV_per_atom": 125, "cohesive_energy_eV_per_atom": 3.4, "band_gap_eV": 0.0, "states_at_fermi_level_per_eV_per_atom": 0.55, "unenhanced_sommerfeld_coefficient_mJ_per_K2_per_mol_of_atoms": 1.3, "density_g_per_cm3": 5.73, "volume_Å3_per_atom": 31.01, "magnetic_order": "none", "dimensions_of_bonding": 3, "is_polar": false, "nearest_neighbours_Å": {"Ge–Ge": 2.54, "In–Ge": 3.11, "Ba–Ge": 3.44}, "neighbours": {"Ba": "6 Ge (2 at 3.44 and 4 at 3.47 Å), 4 In at 3.85 Å and 5 Ba (1 at 3.88 and 4 at 4.03 Å)", "In": "4 Ge at 3.11 Å and 8 Ba at 3.85 Å", "Ge": "1 Ge at 2.54 Å, 2 In at 3.11 Å and 6 Ba (2 at 3.44 and 4 at 3.47 Å)"}, "lowest_mixture_of_other_formulas": [{"formula": "Ba3Ge4", "space_group": "P4_2/mnm", "share_of_atoms": 0.7, "formation_energy_eV_per_atom": -0.687, "structure_is_from": "the Materials Project"}, {"formula": "BaIn2", "space_group": "Imma", "share_of_atoms": 0.3, "formation_energy_eV_per_atom": -0.655, "structure_is_from": "the Materials Project"}], "energy_above_that_mixture_meV_per_atom": 125}, "notes_on_the_results": {"notes": ["The Ba₃Ge₄ in the mixture lies 2 meV per atom below a measured form, which is in space group Cmmm (COD 1537183).", "No moments survive from a start with parallel spins."]}, "run_times": {"relaxation_and_ground_state": ["The learned potential PET-MAD, first guess at the structure, which DFT may not use (10 atoms): 16 s on 4 vCPUs (Intel Xeon).", "r²SCAN single point, 4 runs (10 atoms): from 16 s (45 k-points, spin-polarised) to 37 s (300 k-points) on 4 vCPUs (Intel Xeon), summing to 1.7 min.", "r²SCAN relaxation (10 atoms, 128 k-points, 5 steps): 12 s on 16 vCPUs (Intel Xeon).", "r²SCAN single point with band energies (10 atoms, 144 k-points, bands at 93 k-points): 16 s on 16 vCPUs (Intel Xeon).", "Together these used 15 vCPU-minutes."]}}